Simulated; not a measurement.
{"title": "A matched pair for the selective deposition of Mo: Mo(CO)₆, with no inhibitor, on W(110) and on Si₃N₄", "precursor": "Mo(CO)₆ [hexacarbonylmolybdenum]", "co-reactant": "H₂ [hydrogen]", "series": ["Selective deposition: each precursor, with no inhibitor, on two surfaces. The first is bare W(110), and the second is amorphous Si₃N₄ with 4.3 NH₂ and 4.3 NH per nm²"], "method": "Plane-wave PAW DFT, on periodic slabs. Learned potentials quenched any glass and proposed the poses and paths, and r²SCAN+rVV10 refined the lowest, so it gives the structures, bond lengths and charges. The other functionals' energies are single points on those structures, with hybrids only where the slab has a gap. A lower pose or path may exist, and only a few sorts of first reaction were searched.", "known_errors": "Such calculations failed our test of whether they predict a measured selectivity. A kinetic rule, which we fixed beforehand, turned their energies into a call of growth on one surface, on the other, or with no selectivity. It was right for 22 of 50 published cases (44%), where always saying “no selectivity” is right for 25. Of the 25 selective cases it got 6 and had 3 backwards, and it called 9 of the other 25 selective. Where all the functionals agreed it was right for 19 of 38. On 24 further cases it got 11, as does that same guess. This tests the slabs, the energies and that rule together, and says nothing of any one energy's accuracy. The simpler comparisons of rates that are given here weren't tested themselves, and neither they nor the methods' agreement should be read as a forecast of whether or where a film grows. Each surface is one small, ideal patch, which is taken to stay as it is. A rate is that of the most reactive site that was found, however scarce, so a face with few such sites can seem as reactive as one with many. Steps, grain boundaries, dirt, later reactions, the precursor's decomposition in the gas and the growth of nuclei are left out, so a ratio of first steps' rates isn't a film's selectivity. This method's transition states missed our check against measurements: r²SCAN+rVV10 put 18 of 19, mostly of small molecules on silicon and metals, lower against the gas than experiments do, and was off by 0.38 eV on average (76% of their mean size, or 3.7 decades in a rate at 250 °C), and rev-vdW-DF2 by 0.30 eV (59%). A second check judged r²SCAN+rVV10's mean errors by pass marks that we fixed beforehand. Its measurements are mostly of small molecules, and its desorptions mostly of weakly bound ones, near 200 K. The 55 free-energy barriers to desorption from metals were 22% off, mostly too high, which passes, but is no better than guessing one value for all (rev-vdW-DF2 was 30% off, mostly too low, and misses). Without Au and Ag r²SCAN+rVV10's error is 32%, which would miss. The 31 on bare oxides and graphite were 18% off, which passes (rev-vdW-DF2 was 29% off, and misses). The 20 prefactors of desorption were 1.5 decades off, mostly too high, which only just passes, but is no better than guessing one value for all. The 16 free-energy barriers to a first reaction on metals were 26% off, mostly too low, which misses (rev-vdW-DF2 was 26% off, mostly too low, and misses). The 14 free-energy barriers to a layer's decomposition on metals were 51% off, mostly too high, which misses, and is no better than guessing one value for all (rev-vdW-DF2 was 50% off, and misses). The worst was four times too high, in a perfect layer that left its fragments no free site, and 3 more layers gave no value. The 10 chances that a precursor reacts at a collision were 4.2 decades off, too high in 8, which misses, and is no better than guessing one value for all (rev-vdW-DF2 was 4.0 decades off, too high in 8, and misses). About half of those references are our estimates from the dose that saturates a face, whereas the calculation is for its best site. The 12 chances that H₂ or CH₄ reacts at a collision with a metal were 1.6 decades off, too high in 12, which passes (rev-vdW-DF2 was 1.0 decades off, too high in 10, and passes). The 43 full layers' densities were 27% off, which misses. On metals the outcome was right for 42 of 43 molecules that react on heating, and 18 of 27 that leave whole, which misses. Another 5 of its slowest cases hadn't ended. No rate was checked for a precursor of Mo, Ru or Hf, on a native oxide, or for any precursor on a layer. The Si₃N₄ slab isn't in its lowest form. The values here count from the slab as it was prepared, unless they say otherwise.", "definitions": "Energies are electronic ones, in eV, with no zero-point term. A binding energy, a top and a reaction energy count from the surface and the molecule apart, and are negative where they lie lower. A reaction's top is its highest saddle, or what stands in for one, and its products may lie higher still. Its barrier is that top above the whole molecule's bound state, as it's given. No barrier was searched between that state and the gas or a path's start, so the desorption barrier is taken as the binding's size. A reaction's values are those of the site where its path was followed, and its product may lie lower at another. A table of the fastest reaction's rates takes each method's own fastest at each temperature. A star marks what is bound to the surface, and ·H a molecule or ligand that has taken up a hydrogen.", "rates": {"about": "Rates are by transition-state theory, from each named method's energies on r²SCAN+rVV10's structures, with a value for each temperature. The spread is the range of the methods' logarithms. rev-vdW-DF2 and optB88-vdW are close kin, so their agreement shows little. Gases are ideal, with their translation, rigid rotation, symmetry number and spin. Calculated vibrations are r²SCAN+rVV10's harmonic ones, of the whole molecule and of the surface's light atoms that it engages. A small imaginary one counts as real, and any under 50 cm⁻¹ is raised to that. Estimated vibrations come from a rule of ours, which turns a gas's rigid motions into soft vibrations and is fitted to calculated ones, so their prefactors are only typical ones. On 919 calculated states, most of them outside that fit, it misses the free energy's thermal part by 12% on average (about 13-fold in a rate at 280 °C), and by far more with bulky ligands, so it's shifted to match a like calculated state where there is one. Every site is taken to cover 0.2 nm², to match the calculated one, to ignore its neighbours and to trap each molecule that strikes it while it's empty. Desorption follows from that by detailed balance. “At once” marks a constant over kT/h, about 10¹³ s⁻¹, where this theory fails and no spread is given. A reaction's rate is how fast an unreacted site is converted for good, if that were its only reaction. A product can fall back until its by-product leaves, or until a further step uses it up, which is assumed to take a second. Only the time that a site spends unreacted is counted, so a rate can exceed that step's. An H atom that splits off an arriving molecule on a metal is assumed not to return. The rate includes the wait for a molecule, so it can't exceed the collisions, and methods that all reach that limit may still differ on the barrier. Tunnelling, other conformers and a weakly bound molecule's free gliding are left out, so the spread isn't the whole error. These are single steps on an ideal face, and not rates of growth.", "celsius": [150, 250, 350], "pressures_Pa": {"precursor": 10, "co-reactant": 100}}, "surfaces": {"W(110)": {"is": "bare W(110)", "work_function_eV": {"r²SCAN+rVV10": 4.99}}, "Si₃N₄": {"is": "amorphous Si₃N₄ with 4.3 NH₂ and 4.3 NH per nm²", "note": "This is one patch of 1.2 nm² of one glass, whose sites differ from each other and from other patches'. Its top has tetrahedra that share an edge, which may be unusually reactive.", "slab's_band_edges_from_the_vacuum_eV": {"r²SCAN+rVV10": {"highest_filled": -4.53, "lowest_empty": -0.76}, "HSE06-D3(BJ)": {"highest_filled": -5.15, "lowest_empty": -0.75}}}}, "precursor_on_the_clean_surfaces": {"W(110)": {"cell": "1.13 nm², 64 atoms before the gas, 3×3 k-points and 540 eV", "doubts": ["Some of these results are doubtful; see the notes after them."], "whole_molecule": {"held_by": "8 bonds between its C and the face's W, 4 bonds between its Mo and the face's W and 4 bonds between its O and the face's W", "shortest_distances_Å": {"its C to the face's W": 2.01, "its Mo to the face's W": 2.74, "its O to the face's W": 2.05}, "its_most_stretched_bond": "Mo–C, by 27%", "bader_charge_of_the_bound_molecule_e": -3.26, "binding_energy_eV": {"r²SCAN+rVV10": -5.52, "rev-vdW-DF2": -4.76, "optB88-vdW": -4.43, "spread": "1.09 eV (20%)"}, "vibrations": "calculated", "desorption": {"log10_prefactor_per_second_at_250_C": 19.9, "log10_rate_constant_per_second": {"r²SCAN+rVV10": [-46.4, -33.7, -25.1], "rev-vdW-DF2": [-37.3, -26.3, -18.9], "optB88-vdW": [-33.3, -23.1, -16.2], "spread": [13.1, 10.6, 8.9]}}}, "fastest_reaction_by_r²SCAN+rVV10_at_250_C": {"equation": "Mo(CO)₆ → Mo(CO)₅* + CO*", "doubts": ["Some of these results are doubtful; see the notes after them."], "sort": "scission of its Mo–CO bond", "lengths_at_its_top_Å": {"Mo–C, parting": 2.58}, "bader_charge_of_the_gas's_atoms_at_its_end_e": -3.26, "barrier_eV": "Its top lies below the bound state that is given.", "top_eV": {"r²SCAN+rVV10": -5.6, "rev-vdW-DF2": -4.84, "optB88-vdW": -4.5, "spread": "1.10 eV (20%)"}, "reaction_energy_eV": {"r²SCAN+rVV10": -6.22, "rev-vdW-DF2": -5.41, "optB88-vdW": -5.06, "spread": "1.16 eV (19%)"}, "vibrations": "calculated and estimated", "notes_on_the_results": {"doubts": ["A constrained structure stands in for its transition state, so its rate is rough.", "Its reaction energy is that of a lower form of the product, to which no way was calculated."]}}, "log10_rate_of_the_fastest_reaction_per_site_per_second": {"r²SCAN+rVV10": [4.2, 4.2, 4.1], "rev-vdW-DF2": [4.2, 4.1, 4.1], "optB88-vdW": [4.2, 4.1, 4.1], "spread": [0.0, 0.1, 0.0]}, "notes_on_the_results": {"doubts": ["The bound molecule has a bond far longer than in the gas (Mo–C, by 27%), so it's only loosely called whole."]}}, "Si₃N₄": {"cell": "1.16 nm², 105 atoms before the gas, 1×1 k-points and 540 eV", "whole_molecule": {"held_by": "1 hydrogen bond between its O and the face's H", "shortest_distances_Å": {"its O to the face's H": 2.25}, "bader_charge_of_the_bound_molecule_e": -0.04, "binding_energy_eV": {"r²SCAN+rVV10": -0.55, "rev-vdW-DF2": -0.41, "optB88-vdW": -0.62, "HSE06-D3(BJ)": -0.67, "ωB97M-V": -0.6, "spread": "0.26 eV (47%)"}, "vibrations": "calculated", "desorption": {"log10_prefactor_per_second_at_250_C": 16.8, "log10_rate_constant_per_second": {"r²SCAN+rVV10": [11.6, 12.6, "at once"], "rev-vdW-DF2": ["at once", "at once", "at once"], "optB88-vdW": [10.7, 11.9, 12.7], "HSE06-D3(BJ)": [10.1, 11.4, 12.3], "ωB97M-V": [10.9, 12.1, 12.8]}}}, "fastest_reaction_by_r²SCAN+rVV10_at_250_C": {"equation": "Mo(CO)₆ → Mo(CO)₅* + CO", "sort": "loss of its CO to the gas", "lengths_at_its_top_Å": {"Mo–C, parting": 2.66, "Mo–N, forming": 2.89}, "barrier_eV": {"r²SCAN+rVV10": 1.09, "rev-vdW-DF2": 1.07, "optB88-vdW": 1.05, "HSE06-D3(BJ)": 1.16, "ωB97M-V": 1.17, "spread": "0.12 eV (11%)"}, "top_eV": {"r²SCAN+rVV10": 0.54, "rev-vdW-DF2": 0.66, "optB88-vdW": 0.43, "HSE06-D3(BJ)": 0.49, "ωB97M-V": 0.57, "spread": "0.23 eV (43%)"}, "reaction_energy_with_the_by_product_in_the_gas_eV": {"r²SCAN+rVV10": -0.04, "rev-vdW-DF2": 0.04, "optB88-vdW": -0.15, "HSE06-D3(BJ)": -0.2, "ωB97M-V": -0.19, "spread": "0.24 eV"}, "desorption_barrier_of_the_by_product_eV": {"r²SCAN+rVV10": 0.32, "rev-vdW-DF2": 0.29, "optB88-vdW": 0.37, "HSE06-D3(BJ)": 0.35, "ωB97M-V": 0.32, "spread": "0.08 eV (25%)"}, "vibrations": "calculated", "log10_prefactor_per_second_at_250_C": 12.6}, "log10_rate_of_the_fastest_reaction_per_site_per_second": {"r²SCAN+rVV10": [-7.6, -6.2, -5.2], "rev-vdW-DF2": [-9.0, -7.4, -6.2], "optB88-vdW": [-6.2, -5.1, -4.3], "HSE06-D3(BJ)": [-6.9, -5.7, -4.8], "ωB97M-V": [-7.9, -6.4, -5.4], "spread": [2.8, 2.3, 1.9]}, "other_reactions": [{"equation": "Mo(CO)₆ → MoC₆O₆(NH₂)*, with what it took from the face in brackets", "doubts": ["Some of these results are doubtful; see the notes after them."], "r²SCAN+rVV10": {"top_eV": 1.0, "reaction_energy_eV": -0.6}, "notes_on_the_results": {"doubts": ["Its reaction energy is that of a lower form of the product, to which no way was calculated."]}}]}}, "co_reactant_on_the_clean_surface": {"W(110)": {"cell": "1.13 nm², 64 atoms before the gas, 3×3 k-points and 510 eV", "doubts": ["Some of these results are doubtful; see the notes after them."], "whole_molecule": {"held_by": "2 bonds between its H and the face's W", "shortest_distances_Å": {"its H to the face's W": 1.87}, "its_most_stretched_bond": "H–H, by 21%", "bader_charge_of_the_bound_molecule_e": -0.18, "binding_energy_eV": {"r²SCAN+rVV10": -0.57, "rev-vdW-DF2": -0.42, "optB88-vdW": -0.35, "spread": "0.22 eV (39%)"}, "vibrations": "calculated", "desorption": {"log10_prefactor_per_second_at_250_C": 14.7, "log10_rate_constant_per_second": {"r²SCAN+rVV10": [8.5, 9.7, 10.5], "rev-vdW-DF2": [10.3, 11.1, 11.7], "optB88-vdW": [11.1, 11.8, 12.3], "spread": [2.6, 2.1, 1.8]}}}, "fastest_reaction_by_r²SCAN+rVV10_at_250_C": {"equation": "H₂ → H* + H*", "sort": "scission of its H–H bond", "lengths_at_its_top_Å": {"H–H, parting": 1.04}, "bader_charge_of_the_gas's_atoms_at_its_end_e": -0.98, "barrier_eV": {"r²SCAN+rVV10": 0.03, "rev-vdW-DF2": 0.04, "optB88-vdW": 0.05, "spread": "0.02 eV"}, "top_eV": {"r²SCAN+rVV10": -0.55, "rev-vdW-DF2": -0.38, "optB88-vdW": -0.3, "spread": "0.25 eV (45%)"}, "reaction_energy_eV": {"r²SCAN+rVV10": -1.77, "rev-vdW-DF2": -1.44, "optB88-vdW": -1.34, "spread": "0.43 eV (24%)"}, "vibrations": "calculated"}, "log10_rate_of_the_fastest_reaction_per_site_per_second": {"r²SCAN+rVV10": [6.3, 6.2, 6.2], "rev-vdW-DF2": [6.3, 6.2, 6.1], "optB88-vdW": [6.2, 6.2, 6.1], "spread": [0.1, 0.0, 0.1]}, "notes_on_the_results": {"doubts": ["The bound molecule has a bond far longer than in the gas (H–H, by 21%), so it's only loosely called whole."]}}}, "co_reactant_on_what_the_precursor_leaves_at_250_C": {"Si₃N₄": {"the_fragment": "It's the product of Mo(CO)₆ → Mo(CO)₅* + CO. The fragment is taken as given. By r²SCAN+rVV10 at 250 °C and 10 Pa it forms at 10^-6.2 s⁻¹ for each site. An atom that is called the face's may be the fragment's.", "cell": "1.16 nm², 116 atoms before the gas, 1×1 k-points and 540 eV", "doubts": ["Some of these results are doubtful; see the notes after them."], "whole_molecule": {"held_by": "no bond or hydrogen bond, going by distances", "shortest_distances_Å": {"its H to the face's Si": 3.17}, "bader_charge_of_the_bound_molecule_e": 0.0, "binding_energy_eV": {"r²SCAN+rVV10": -0.1, "rev-vdW-DF2": -0.1, "optB88-vdW": -0.14, "HSE06-D3(BJ)": -0.12, "ωB97M-V": -0.12, "spread": "0.04 eV (40%)"}, "vibrations": "calculated", "desorption": {"log10_prefactor_per_second_at_250_C": 12.8, "log10_rate_constant_per_second": {"r²SCAN+rVV10": [12.8, 12.8, 12.8], "rev-vdW-DF2": [12.7, 12.8, 12.8], "optB88-vdW": [12.3, 12.4, 12.5], "HSE06-D3(BJ)": [12.5, 12.5, 12.6], "ωB97M-V": [12.5, 12.6, 12.6], "spread": [0.5, 0.4, 0.3]}}}, "fastest_reaction_by_r²SCAN+rVV10_at_250_C": {"equation": "Mo(CO)₅* + H₂ → Mo(CO)₅(H₂), which leaves the face", "sort": "displacement of the whole fragment from the face", "lengths_at_its_top_Å": {"Mo–N, parting": 3.15, "Mo–H, forming": 2.56}, "barrier_eV": {"r²SCAN+rVV10": 0.98, "rev-vdW-DF2": 1.01, "optB88-vdW": 1.03, "HSE06-D3(BJ)": 1.02, "ωB97M-V": 0.99, "spread": "0.05 eV (5%)"}, "top_eV": {"r²SCAN+rVV10": 0.89, "rev-vdW-DF2": 0.91, "optB88-vdW": 0.9, "HSE06-D3(BJ)": 0.9, "ωB97M-V": 0.88, "spread": "0.03 eV (3%)"}, "reaction_energy_with_the_by_product_in_the_gas_eV": {"r²SCAN+rVV10": 1.17, "rev-vdW-DF2": 1.09, "optB88-vdW": 1.29, "HSE06-D3(BJ)": 1.27, "ωB97M-V": 1.07, "spread": "0.22 eV (19%)"}, "desorption_barrier_of_the_by_product_eV": {"r²SCAN+rVV10": 0.66, "rev-vdW-DF2": 0.58, "optB88-vdW": 0.76, "HSE06-D3(BJ)": 0.78, "ωB97M-V": 0.67, "spread": "0.20 eV (30%)"}, "vibrations": "calculated", "log10_prefactor_per_second_at_250_C": 11.7}, "log10_rate_of_the_fastest_reaction_per_site_per_second": {"r²SCAN+rVV10": [-6.5, -4.4, -2.9], "rev-vdW-DF2": [-6.8, -4.6, -3.0], "optB88-vdW": [-6.7, -4.5, -3.0], "HSE06-D3(BJ)": [-6.7, -4.5, -3.0], "ωB97M-V": [-6.4, -4.3, -2.5], "spread": [0.4, 0.3, 0.5]}, "other_reactions": [{"equation": "Mo(CO)₅* + H₂ → Mo(CO)₄(H₂)* + CO", "r²SCAN+rVV10": {"top_eV": 1.32, "reaction_energy_with_the_by_product_in_the_gas_eV": 1.09}}], "notes_on_the_results": {"doubts": ["D3's coefficients for Mo switch near these structures, by a step of about 0.08 eV for each such atom, so HSE06-D3(BJ)'s values are less sure."]}}}, "comparison": {"about": "These are calculated steps on ideal slabs, and no forecast of whether or where a film grows, even where the methods agree. A rule that we built on such steps called 22 of 50 published cases of selective deposition rightly (44%), where always saying “no selectivity” gets 25. What follows comes from the same states as the rates above. The precursor's uptake is how often an empty site gains it for at least a second. Where the bound molecule stays that long, every collision is assumed to count, less any that a calculated saddle before that state turns back. Otherwise it's the collisions times the chance of its likeliest reaction that leaves its central atom there. It has a range where a product can fall back or carry that atom off, or where the whole molecule, if it ignored its neighbours, would fill most sites but leaves within a second, as the further step that uses that state up takes a second or no time. Where r²SCAN+rVV10 has a by-product leave within that second, its calculated exit is the further step, and gives no range.", "log10_of_the_precursor's_uptake_on_W(110)_over_that_on_Si₃N₄": {"r²SCAN+rVV10": [11.8, 10.3, 9.3], "rev-vdW-DF2": [13.2, 11.5, 10.3], "optB88-vdW": [10.4, 9.2, 8.4], "spread": [2.8, 2.3, 1.9]}, "at_250_C": "By r²SCAN+rVV10, on W(110) the precursor binds by 5.5 eV and stays, and is assumed to be taken up at every collision, which is an upper limit, as any barrier on its way in is left out. On W(110) its bound state already has a bond far longer than in the gas, and so is partly reacted. On Si₃N₄ the precursor is taken up by reacting (Mo(CO)₆ → Mo(CO)₅* + CO), at about 10^-6 s⁻¹. Its calculated uptake is at least tenfold faster on W(110) by all 3 methods."}, "run_times": {"about": "Measured hours of all the calculations that this pair draws on, most of which other records share. A card is a GPU.", "programs": ["dft", "dft", "PET-MAD-S 1.6.0", "simple-dftd3 1.7"], "r²SCAN+rVV10": {"core_hours": 411.12}, "rev-vdW-DF2": {"core_hours": 18.99}, "optB88-vdW": {"core_hours": 22.61}, "HSE06-D3(BJ)": {"core_hours": 13.17, "card_hours": 0.05}, "ωB97M-V": {"core_hours": 21.67, "card_hours": 0.08}, "searches, and other runs": {"core_hours": 163.28, "card_hours": 0.1}}}